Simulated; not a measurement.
{"formula": "Fe4Ni15Pt", "space_group": "P4/mmm", "property": "orbital make-up of the electronic states", "method": {"name": "r²SCAN, with Löwdin's projections of the states", "program": "our DFT code", "known_error": "In our tests on 61 crystals, our DFT code and VASP agreed within 0.05 eV on a centre and 1 point on a share nine times in ten, but another choice of orbitals often changes a share by 10 to 60% of itself, and typically moves a centre by 0.1 eV, or by 0.3 for an early metal's d and 0.7 for a metal's p."}, "notes": ["Our DFT code projects the states on free atoms' orbitals, made orthogonal by Löwdin's method, and our own script averages over energy, so counts and shares are approximate.", "A shell's centre is the mean energy of the middle 80% of its filled states, over all its element's atoms, and its marks are the means around their 10% and 90% points. Its count includes its share of the bonds, so a formally empty shell has one too.", "Energies are from the Fermi level, and states are counted down to −12 eV. A shell may have gaps between its marks, so its centre is a mean and needn't be a level. Weight in a distant band can pull a mark far out, and the centre too.", "Densities of states are of both spins, and are converged to about 5%, except beside narrow peaks and in dips. Those at the Fermi level are averaged over about 0.1 eV, so beside a steep edge they take in its tail.", "The rest of the states lies in shells that aren't named, such as most elements' outer s, or in no orbital, as between the atoms. Most metals' empty p shells aren't projected on, so their neighbours' counts and shares take in part of that weight.", "These states are calculated without spin–orbit coupling, which would split Pt 5d.", "The remaining notes are on the crystal's structure and ground state.", "r²SCAN puts the magnetic metals Cr, Fe and Co too low in energy beside many of their compounds, so one that has been made can seem unstable, most of all where that element is among its competing phases.", "r²SCAN can give a metal moments that are too large, or that the real one lacks, and can choose the wrong order."], "structure": {"cell": {"a": 3.541, "c": 17.63}, "sites": [["Fe", "2g", 0, 0, 0.203], ["Fe", "2g", 0, 0, 0.4011], ["Ni", "1c", 0.5, 0.5, 0], ["Ni", "2e", 0, 0.5, 0.5], ["Ni", "2h", 0.5, 0.5, 0.204], ["Ni", "2h", 0.5, 0.5, 0.4013], ["Ni", "4i", 0, 0.5, 0.106], ["Ni", "4i", 0, 0.5, 0.3025], ["Pt", "1a", 0, 0, 0]], "relaxed_in": "r²SCAN", "starting_structure": "a calculated one from the Alexandria database"}, "values": {"filled_shells": {"Fe 3d": {"electrons_per_atom": 6.6, "centre_eV": -3.76, "lower_mark_eV": -5.5, "upper_mark_eV": -1.5}, "Ni 3d": {"electrons_per_atom": 8.8, "centre_eV": -2.43, "lower_mark_eV": -4.5, "upper_mark_eV": -1.0}, "Pt 5d": {"electrons_per_atom": 9.1, "centre_eV": -3.93, "lower_mark_eV": -5.9, "upper_mark_eV": -0.9}}, "states_at_the_fermi_level_per_eV_per_atom": 0.71, "mean_states_per_eV_per_atom_in_ranges_from_the_fermi_level": {"−1.5 to 0 eV": 1.29, "−0.3 to 0 eV": 0.67, "0 to 0.3 eV": 0.8, "0 to 1.5 eV": 0.91}, "shares_at_the_fermi_level_percent": {"Ni 3d": 74, "Fe 3d": 8, "Pt 5d": 6, "the rest": 13}, "states_at_the_fermi_level_per_eV_per_atom_of_its_element": {"Fe 3d": 0.28, "Ni 3d": 0.7, "Pt 5d": 0.8}}, "ground_state": {"method": "r²SCAN", "program": "our DFT code", "energy_above_hull_meV_per_atom": 13, "magnetic_order": "ferromagnetic"}, "notes_on_the_results": {"notes": ["Within 1.5 eV of the Fermi level the density of states, per eV and atom and averaged over about 0.1 eV, is highest (3.18) at the lower end of that range. Within 1.5 eV of the Fermi level it is lowest (0.47) at the upper end of that range."]}, "run_times": {"this_property": ["Our DFT code, r²SCAN single point with density of states (20 atoms, 300 k-points, 1,444-point k-mesh for the density of states, spin-polarised): 84 s on 16 vCPUs (AMD EPYC)."]}}